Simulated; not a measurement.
{"formula": "HfPdZn11", "space_group": "C2/m", "property": "plasma frequency and Fermi velocity", "method": {"name": "r²SCAN", "program": "The DFT code and BoltzTraP2 26.3.1", "known_error": "In our tests on 28 metals, its plasma frequencies missed the measured ones by 13% in the median and were mostly too high, most of all in the magnets Fe and FeSn, at 1.7 and 2.6 times the measured."}, "notes": ["BoltzTraP2 interpolated the bands from 6538 irreducible k-points. The sums over the Fermi surface are at 300 K, without spin–orbit coupling. The plasma frequency is Drude's, unscreened. All electrons are taken to have one mean free path λ, which isn't calculated. Correlations that make electrons heavier are left out."], "values": {"plasma_frequency_eV": 5.1, "rms_fermi_velocity_1e5_m_per_s": 7.74, "resistivity_times_mean_free_path_1e-16_ohm_m2": 15.4, "lowest_plasma_frequency_eV": 4.56, "highest_plasma_frequency_eV": 5.96, "resistivity_times_mean_free_path_along_best_axis_1e-16_ohm_m2": 12.0, "resistivity_times_mean_free_path_along_worst_axis_1e-16_ohm_m2": 18.5}, "structure": {"cell": {"a": 5.06, "b": 12.245, "c": 6.626, "beta": 112.21}, "sites": [["Hf", "2a", 0, 0, 0], ["Pd", "2c", 0, 0, 0.5], ["Zn", "2d", 0, 0.5, 0.5], ["Zn", "4e", 0.25, 0.25, 0], ["Zn", "8j", 0.1007, 0.3942, 0.2095], ["Zn", "8j", 0.1687, 0.1748, 0.3502]], "relaxed_in": "r²SCAN", "starting_structure": "a calculated one from the Alexandria database"}, "ground_state": {"method": "r²SCAN", "program": "dft", "energy_above_hull_meV_per_atom": 31, "magnetic_order": "none"}, "notes_on_the_results": {"notes": ["The plasma frequency is 5.96 eV at 8° from a, 4.68 at 8° from the normal to the ab plane and 4.56 along b, with a root mean square of 5.10. On their own k-mesh, these sums have 0.24 states per eV and atom at the Fermi level.", "The resistivity times λ is 12.0 × 10⁻¹⁶ Ω m² at 6° from a, 17.6 at 6° from the normal to the ab plane and 18.5 along b, with a harmonic mean of 15.4."]}, "run_times": {"this_property": ["r²SCAN single point with band energies, 13 runs (13 atoms, 240 k-points): from 14 s (bands at 124 k-points) to 53 s (bands at 1,634 k-points) on 16 vCPUs (AMD EPYC), summing to 7.6 min.", "BoltzTraP2, band interpolation and Boltzmann transport, 4 runs (13 atoms, 6 bands): from 8 s (124 irreducible k-points) to 27 s (2,390 irreducible k-points) on 4 vCPUs (Intel Xeon), summing to 56 s.", "BoltzTraP2, band interpolation and Boltzmann transport (13 atoms, 6 bands, 6,538 irreducible k-points): 1.9 min on 32 vCPUs (AMD EPYC).", "Together these used 3.1 vCPU-hours."]}}